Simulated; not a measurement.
{"formula": "MgNiGe", "space_group": "Pnma", "property": "phonon spectrum", "method": {"name": "harmonic phonons by finite displacements in r²SCAN", "program": "The DFT code for the forces and phonopy 4.13 for the interpolation, with our own scripts for the force constants and sums", "known_error": "In our tests on crystals that r²SCAN makes metals without moments, the entropy at 298 K was typically 2% from the measured one and at worst 13% too low (13 crystals), the highest optical frequency at Γ, without any longitudinal shift, typically 4% and at worst 14% (14), and the zone's boundary wasn't tested."}, "notes": ["The force constants are from frozen waves at 8 distinct wavevectors, on a superlattice that is at least 8 Å across.", "The electrons are smeared by 0.15 eV, which weakens any anomaly that comes from the Fermi surface.", "On a superlattice under 10 Å across the displacements may be off by 5% or more, since it has few of the long waves on which they rest.", "The sums over the modes are given whether or not the crystal survives to each temperature, and leave out anharmonicity, thermal expansion and the electrons' part.", "The k-points can move a metal's low modes far: in our tests a denser mesh raised one by half in one metal, and made a large imaginary one real in another.", "An instability that the Fermi surface causes between the calculated wavevectors could be missed, as could a weak one to a uniform strain.", "The Debye temperature is that of a Debye spectrum with the same mean frequency, and can lie far from the usual one, which rests on the sound waves.", "The dispersion's lines are in the reciprocal axes of the conventional cell, and run from Γ up to the wave that doubles the primitive cell. A point with * is interpolated, which is least sure for the lowest branches, and can make a real mode imaginary. On a superlattice under 10 Å across, a low mode with * can be off by half or more, as one was in our test of HfVGe.", "Wavevectors q are in the reciprocal axes of the conventional cell."], "structure": {"cell": {"a": 6.45, "b": 4.044, "c": 6.878}, "sites": [["Mg", "4c", 0.0036, 0.25, 0.1886], ["Ni", "4c", 0.3464, 0.25, 0.9444], ["Ge", "4c", 0.2094, 0.25, 0.6175]], "relaxed_in": "r²SCAN", "starting_structure": "a measured one from the Crystallography Open Database"}, "values": {"has_imaginary_modes": false, "highest_frequency_cm-1": 305, "optical_frequencies_at_gamma_cm-1": [86, 95, 101, 107, 114, 115, 127, 129, 165, 174, 176, 180, 182, 189, 191, 199, 205, 208, 214, 214, 224, 225, 231, 239, 246, 248, 250, 257, 271, 275, 280, 283, 285], "frequencies_at_zone_boundary_cm-1": {"q = (0, 1/2, 0)": [55, 55, 80, 80, 102, 102, 121, 121, 156, 156, 163, 163, 170, 170, 179, 179, 184, 184, 194, 194, 200, 200, 224, 224, 232, 232, 238, 238, 246, 246, 263, 263, 270, 270, 304, 304], "q = (1/2, 0, 0)": [58, 58, 62, 62, 95, 95, 106, 106, 113, 113, 153, 153, 170, 170, 180, 180, 193, 193, 206, 206, 210, 210, 211, 211, 231, 231, 242, 242, 259, 259, 265, 265, 272, 272, 278, 278], "q = (0, 0, 1/2)": [61, 61, 67, 67, 111, 111, 114, 114, 120, 120, 140, 140, 156, 156, 183, 183, 186, 186, 189, 189, 208, 208, 230, 230, 233, 233, 238, 238, 248, 248, 270, 270, 277, 277, 278, 278], "q = (0, 1/2, 1/2)": [68, 68, 79, 79, 111, 111, 112, 112, 155, 155, 158, 158, 176, 176, 181, 181, 187, 187, 193, 193, 220, 220, 220, 220, 230, 230, 233, 233, 248, 248, 253, 253, 273, 273, 305, 305], "q = (1/2, 0, 1/2)": [72, 72, 80, 80, 91, 91, 96, 96, 125, 125, 138, 138, 172, 172, 176, 176, 186, 186, 204, 204, 214, 214, 214, 214, 221, 221, 244, 244, 262, 262, 267, 267, 268, 268, 275, 275], "q = (1/2, 1/2, 0)": [89, 89, 89, 89, 113, 113, 113, 113, 156, 156, 156, 156, 180, 180, 180, 180, 189, 189, 189, 189, 206, 206, 206, 206, 225, 225, 225, 225, 266, 266, 266, 266, 287, 287, 287, 287], "q = (1/2, 1/2, 1/2)": [96, 96, 96, 96, 110, 110, 110, 110, 160, 160, 160, 160, 179, 179, 179, 179, 191, 191, 191, 191, 202, 202, 202, 202, 229, 229, 229, 229, 267, 267, 267, 267, 286, 286, 286, 286]}, "dispersion_cm-1": {"(ζ, 0, 0)": {"ζ = 0": [0, 0, 0, 86, 95, 101, 107, 114, 115, 127, 129, 165, 174, 176, 180, 182, 189, 191, 199, 205, 208, 214, 215, 224, 225, 231, 239, 246, 248, 250, 257, 271, 275, 280, 283, 285], "ζ = 1/4*": [29, 35, 65, 80, 83, 101, 103, 104, 108, 131, 140, 158, 170, 174, 183, 188, 191, 195, 202, 202, 204, 208, 210, 221, 226, 235, 243, 244, 248, 258, 260, 269, 271, 278, 281, 281], "ζ = 1/2": [58, 58, 62, 62, 95, 95, 106, 106, 113, 113, 153, 153, 170, 170, 180, 180, 193, 193, 206, 206, 210, 210, 211, 211, 231, 231, 242, 242, 259, 259, 265, 265, 272, 272, 278, 278]}, "(0, ζ, 0)": {"ζ = 0": [0, 0, 0, 86, 95, 101, 107, 114, 115, 127, 129, 165, 174, 176, 180, 182, 189, 191, 199, 205, 208, 214, 215, 224, 225, 231, 239, 246, 248, 250, 257, 271, 275, 280, 283, 285], "ζ = 1/4*": [45, 57, 75, 104, 107, 107, 107, 113, 120, 124, 133, 170, 170, 173, 179, 182, 186, 189, 194, 202, 204, 214, 215, 216, 229, 232, 236, 245, 249, 252, 260, 266, 276, 276, 292, 295], "ζ = 1/2": [55, 55, 80, 80, 102, 102, 121, 121, 156, 156, 163, 163, 170, 170, 179, 179, 184, 184, 194, 194, 200, 200, 224, 224, 232, 232, 238, 238, 246, 246, 263, 263, 270, 270, 304, 304]}, "(0, 0, ζ)": {"ζ = 0": [0, 0, 0, 86, 95, 101, 107, 114, 115, 127, 129, 165, 174, 176, 180, 182, 189, 191, 199, 205, 208, 214, 215, 224, 225, 231, 239, 246, 248, 250, 257, 271, 275, 280, 283, 285], "ζ = 1/4*": [32, 35, 65, 85, 92, 99, 101, 114, 125, 127, 131, 157, 164, 169, 181, 181, 187, 189, 193, 201, 204, 213, 221, 228, 229, 232, 238, 243, 247, 250, 262, 272, 276, 279, 280, 283], "ζ = 1/2": [61, 61, 67, 67, 111, 111, 114, 114, 120, 120, 140, 140, 156, 156, 183, 183, 186, 186, 189, 189, 208, 208, 230, 230, 233, 233, 238, 238, 248, 248, 270, 270, 277, 277, 278, 278]}}, "density_of_states": {"bin_width_cm-1": 20, "percent_of_modes": [0, 0, 1, 5, 7, 9, 4, 5, 10, 12, 11, 10, 9, 10, 6, 1]}, "mean_frequency_cm-1": 187, "mean_frequency_by_element_cm-1": {"Mg": 220, "Ni": 166, "Ge": 174}, "debye_temperature_of_the_mean_frequency_K": 358, "widest_gap_cm-1": 0, "zero_point_energy_meV_per_atom": 34.7, "vibrational_free_energy_meV_per_atom": {"50 K": 34, "100 K": 32, "200 K": 15, "298 K": -11, "600 K": -135, "1000 K": -359}, "vibrational_entropy_J_per_K_mol_atoms": {"50 K": 2.3, "100 K": 8.9, "200 K": 21.5, "298 K": 30.4, "600 K": 47.2, "1000 K": 59.8}, "isochoric_heat_capacity_J_per_K_mol_atoms": {"50 K": 5.4, "100 K": 14.3, "200 K": 21.2, "298 K": 23.2, "600 K": 24.5, "1000 K": 24.8}, "isochoric_specific_heat_at_298_K_J_per_g_K": 0.446, "mean_on_site_force_constant_N_per_m": {"Mg": 74, "Ni": 107, "Ge": 151}, "rms_displacement_along_one_axis_at_298_K_Å": {"Mg": 0.1, "Ni": 0.09, "Ge": 0.083}, "rms_displacement_along_one_axis_at_0_K_Å": {"Mg": 0.059, "Ni": 0.045, "Ge": 0.041}, "rms_displacement_by_axis_at_298_K_Å": {"Mg": {"a": 0.101, "b": 0.1, "c": 0.099}, "Ni": {"a": 0.096, "b": 0.089, "c": 0.083}, "Ge": {"a": 0.083, "b": 0.074, "c": 0.091}}}, "ground_state": {"method": "r²SCAN", "program": "dft", "energy_above_hull_meV_per_atom": 0, "magnetic_order": "none"}, "notes_on_the_results": {"notes": ["The zone's boundary is listed only where a wave doubles the cell. The softest mode there has 52% of its kinetic energy on Ni and 39% on Ge. Ni moves furthest.", "The spectrum has no gap wider than 6 cm⁻¹."]}, "run_times": {"this_property": ["r²SCAN single point (12 atoms, 384 k-points): 61 s on 4 vCPUs (Intel Xeon).", "r²SCAN single point, 50 runs: from 14 s (12 atoms, 384 k-points) to 2.8 min (24 atoms, 192 k-points) on 16 vCPUs, summing to 52 min.", "phonopy, phonon spectrum and thermal properties from given force constants (12 atoms): 1 s on 4 vCPUs (AMD EPYC).", "phonopy, phonon density of states from given force constants (12 atoms): 1 s on 4 vCPUs (AMD EPYC).", "phonopy, phonon dispersion from given force constants (12 atoms): 1 s on 4 vCPUs (AMD EPYC).", "Together these used 14 vCPU-hours."]}}